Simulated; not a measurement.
{"formula": "CaAgHgCl5", "space_group": "C2/c", "property": "relaxed structure and formation energy", "method": {"name": "r²SCAN+rVV10", "program": "dft"}, "notes": ["A learned potential took the relaxation's first steps, and DFT finished it. No distortion of lower symmetry was looked for, except any that an order of spins or orbitals brings, so the crystal may be unstable against one.", "The values with spin–orbit coupling rest on a further run, with no atom moved. All the others leave it out.", "The hull is built from a list of measured and predicted phases of these elements, in the same method. Most of those were relaxed by a learned potential and then loosely by DFT, which in a few left the potential's cell as it was.", "In our tests the cohesive energies of 22 transition metals missed by 0.4 eV per atom on average, and a compound carries its elements' errors in proportion.", "A label such as Cl1 counts that element's sites, in the structure's order.", "The formation energy is relative to fcc Ag, fcc Ca, solid Hg and Cl₂ molecules.", "Our list of phases has no other structure of this formula, so none was compared.", "r²SCAN+rVV10 puts Cu's and Ag's filled d levels too high, so such a compound's gap is typically 1 to 2 eV too narrow, and can close."], "structure": {"cell": {"a": 10.41, "b": 9.875, "c": 10.285, "beta": 117.85}, "sites": [["Ag", "4e", 0, 0.0339, 0.25], ["Ca", "4c", 0.25, 0.25, 0], ["Hg", "4e", 0, 0.425, 0.25], ["Cl", "4e", 0, 0.7843, 0.25], ["Cl", "8f", 0.1104, 0.2185, 0.16], ["Cl", "8f", 0.1994, 0.4753, 0.4883]], "relaxed_in": "r²SCAN+rVV10", "before_relaxation": {"source": "a calculated one from the Alexandria database", "space_group": "C2/c", "cell": {"a": 10.494, "b": 10.682, "c": 10.483, "beta": 118.85}, "sites": [["Ag", "4e", 0, 0.0466, 0.25], ["Ca", "4c", 0.25, 0.25, 0], ["Hg", "4e", 0, 0.4086, 0.25], ["Cl", "4e", 0, 0.8127, 0.25], ["Cl", "8f", 0.1105, 0.223, 0.1628], ["Cl", "8f", 0.1973, 0.4946, 0.4789]]}}, "values": {"formation_energy_eV_per_atom": -1.449, "energy_above_hull_meV_per_atom": 89, "cohesive_energy_eV_per_atom": 3.03, "band_gap_eV": 2.4, "gap_is_direct": true, "least_direct_gap_eV": 2.4, "density_g_per_cm3": 3.74, "volume_Å3_per_atom": 29.22, "magnetic_order": "none", "formation_energy_with_spin_orbit_eV_per_atom": -1.445, "band_gap_with_spin_orbit_eV": 2.39, "least_direct_gap_with_spin_orbit_eV": 2.39, "dimensions_of_bonding": 3, "is_polar": false, "nearest_neighbours_Å": {"Hg–Cl": 2.41, "Ag–Cl": 2.46, "Ca–Cl": 2.67}, "neighbours": {"Ag": "5 Cl (1 at 2.46, 2 at 2.55 and 2 at 3.03 Å)", "Ca": "6 Cl (2 at 2.67, 2 at 2.69 and 2 at 2.76 Å) [CaCl₆ octahedron]", "Hg": "4 Cl (2 at 2.41 and 2 at 2.71 Å, the nearest two 156° apart) [HgCl₄, with angles of 82, 96, 102 and 156°]", "Cl1": "1 Ag at 2.46 Å and 2 Ca at 2.69 Å", "Cl2": "1 Ag at 2.55 Å, 1 Ca at 2.67 Å and 1 Hg at 2.71 Å", "Cl3": "1 Hg at 2.41 Å, 1 Ca at 2.76 Å and 1 Ag at 3.03 Å"}, "shortest_distances_of_other_pairs_Å": {"Ag–Hg": 3.86, "Ag–Ca": 3.87}, "lowest_mixture_of_other_formulas": [{"formula": "HgCl2", "space_group": "Pnma", "share_of_atoms": 0.375, "formation_energy_eV_per_atom": -0.845, "structure_is_from": "the Materials Project"}, {"formula": "CaCl2", "space_group": "Pbca", "share_of_atoms": 0.375, "formation_energy_eV_per_atom": -2.808, "structure_is_by_analogy": true}, {"formula": "AgCl", "space_group": "Fm-3m", "share_of_atoms": 0.25, "formation_energy_eV_per_atom": -0.673, "structure_is_from": "the Materials Project"}], "energy_above_that_mixture_meV_per_atom": 89}, "notes_on_the_results": {"notes": ["Through its 5 Cl, Ag shares edges with 2 Ca and 1 Hg, and corners with 2 Ca and 2 Hg. Through its 6 Cl, Ca shares edges with 2 Ag, and corners with 2 Ag, 2 Ca (Ca–Cl–Ca 166°) and 4 Hg. Through its 4 Cl, Hg shares an edge with 1 Ag, and corners with 2 Ag and 4 Ca.", "The CaCl₂ in the mixture lies 10 meV per atom below a measured form, which is in space group Pnnm (COD 1011280).", "No moments survive from a start with parallel spins.", "The band gap is direct, at Γ."], "on_the_method": {"known_error": "On compounds with a large volume per atom in our tests, it missed measured formation enthalpies by 0.06 eV per atom and volumes by 1.7% on average. Its competing phases and elements may have used any of our builds. Put on one zero, their energies agreed within 0.13 meV per atom in nine of ten, but about one magnetic run in fifty ended in another state."}}, "run_times": {"relaxation_and_ground_state": ["The learned potential PET-MAD, first guess at the structure, which DFT may not use (16 atoms): 14 s on 4 vCPUs (Intel Xeon).", "r²SCAN+rVV10 single point, 2 runs (16 atoms): 8 s (96 k-points) and 13 s (3×3×3 k-mesh, spin-polarised) on 16 vCPUs (Intel Xeon).", "r²SCAN+rVV10 single point (16 atoms, 16 k-points): 11 s on 4 vCPUs (Intel Xeon).", "r²SCAN+rVV10 relaxation, 2 runs (16 atoms): 6 s (30 k-points, 2 steps) and 13 s (3×3×3 k-mesh, 7 steps) on 16 vCPUs (Intel Xeon).", "r²SCAN+rVV10 single point with band energies (16 atoms, 30 k-points, bands at 42 k-points): 33 s on 16 vCPUs (Intel Xeon).", "r²SCAN+rVV10 single point with band energies (16 atoms, 30 k-points, bands at 5 k-points): 17 s on 4 vCPUs (Intel Xeon).", "r²SCAN+rVV10+SOC single point with band energies (16 atoms, 16 k-points, bands at 11 k-points): 19 s on 16 vCPUs (Intel Xeon).", "Together these used 27 vCPU-minutes."]}}